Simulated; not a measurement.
{"film": "amorphous InGaZnO₄ of low density (5.53 g/cm³)", "defect": "an oxygen vacancy", "method": "Plane-wave PAW DFT in VASP 6.6.1, with the potentials In_d, Ga_d_GW, Zn, O and H, at 450 eV, in a periodic amorphous cell of about 72 metal atoms, made self-consistent at the one k-point (¼, ¼, ¼). Each run begins with a rough one in PBEsol, which in a charged cell gives a BRMIX warning, as it starts from neutral atoms. Every run is a single point at a structure that r²SCAN relaxed in our DFT code, in a cell that a learned potential had quenched. A defect's structure is a minimum from a search about one site. It needn't be the lowest there, nor its charge the stable one. The cell has one defect for about 100 O, and a uniform background cancels any charge. Its O are matched to the perfect film's by the least movement, which also names any vacant site, and a distance from the defect is from the nearest of that site and its H. r²SCAN and LAK are meta-GGAs, and HSE06 is a screened hybrid. A shift is a core electron's binding energy, as XPS sees it, less its element's mean in the perfect cell. An initial-state shift has no hole, and is that of the depth of r²SCAN's 1s level, for the metals too. A shift with the hole comes from the cost in total energy of taking an electron from one atom's O 1s, In 3d, Ga 2p or Zn 2p shell and out of the cell, while the valence electrons relax, without spin, and the atoms and the other core electrons are held. That cost less the 1s level's depth is set against its mean over eight O, or two atoms of that metal, drawn at random from the perfect cell, and the difference is added to the initial-state shift. A defect's cell is aligned with the perfect one on the levels of the half of the atoms that lie furthest from the defect. The atoms described are any hydroxyl's O, the nearest metal to any H on metal and, where electrons are trapped, the nearby metal or pair of metals whose spheres gain most s electrons in r²SCAN. Beside an H, those must also match the metals that hold the electrons in our DFT code. If that leaves no O or no metal, the most changed one is added, which is that within 4 Å whose 1s level the defect moves most, up or down. In, Ga and Zn count as bonded to O within 2.65, 2.35 and 2.5 Å, and to H within 2.45, 2.2 and 2.25, and H to O within 1.3.", "film's_making": "The film is modelled by 8 cubic, periodic and stoichiometric cells of 168 atoms, with no surface and no hydrogen of their own. A learned potential cooled each from a melt, at 10 K/ps from 1,900 to 700 K, in a swollen box that it then released, which left it less dense, with wider voids. r²SCAN relaxed the cells to zero pressure, though a cube keeps a shear stress of about 1 GPa, and aged them: it put a vacancy (neutral, and +2) or a proton at each O, or a hydride beside each metal atom, relaxed, undid that and relaxed again, and kept any form that was over 0.04 eV lower with no O–O or metal–metal bond. A wider search can still find lower ones. A sputtered or ALD film isn't made so, and its structure may differ.", "known_errors": "An initial-state shift can have the wrong sign beside a defect: in our first 450 or so defects, r²SCAN's hole added 0.4 to 1.0 eV at a hydroxyl, and took 0.3 to 1.0 eV from a metal with trapped electrons, 0.2 ± 0.1 from a hydride's metal and 0.1 ± 0.2 from an O beside a vacancy. Beside a charged defect that was alone, with no free carriers, the shifts would be roughly 0.2 eV higher for each positive charge and lower for each negative one, which can be 100% of them, and that isn't added. The few drawn atoms leave the zero of the shifts with a hole unsure by about 0.04 eV, or 8% of a shift of 0.5 eV. In five defects' cells, a cutoff of 600 eV or four k-points moved r²SCAN's shifts by at most 0.01 eV, or 2% of their mean size. Between gases, such shifts were within about 5% of those of PySCF with all electrons, though each metal had only two or three gases. No larger cell was tried, and no second code has repeated a film.", "lab_check": "Against hydroxyls' measured O 1s shifts in eight crystalline hydroxides and oxyhydroxides, r²SCAN's were 14% (0.16 eV) off on average, mostly too small, which passes our bar of 25%. LAK's and HSE06's were 12% off. In amorphous InGaZnO₄, ZnGa₂O₄ and ZnAl₂O₄, seven separations of O 1s from a metal's line, less the same in that metal's own oxide, were 92% (0.23 eV) off in r²SCAN, which misses that bar, though the sources themselves scatter by 0.1 to 0.3 eV. The shifts of metal–metal bonds in GaSe and InSe had the right sign and were 33% too small, but are too few for a test. No shift at a vacancy or a hydride was checked.", "series": "XPS shifts: oxygen vacancies in amorphous InGaZnO₄ of low density (5.53 g/cm³)", "cell": {"name": "cell 1, site 111", "atoms_with_no_defect": "In24 Ga24 Zn24 O96", "side_Å": 13.11, "film's_density_g/cm³": 5.53}, "charge": "0", "metals_about_the_vacant_site_in_the_perfect_film": "InGa2", "atoms_within_4_Å_of_the_defect_or_described_below,_by_their_numbers_in_this_cell,_xyz_in_Å": "the vacant site: 0.00 0.00 0.00; Ga 35: 0.34 -1.48 0.43; In 12: -0.73 -0.09 -1.54; O 122: 0.00 1.92 -1.44; Ga 29: 1.23 2.15 -0.13; O 139: -0.47 -1.68 2.14; O 154: 2.19 -1.65 0.64; O 125: 1.23 -1.42 -2.23; O 105: 2.76 1.03 -0.16; Zn 51: 2.67 -0.79 -1.07; O 114: 0.52 2.50 1.56; O 94: -2.45 1.40 1.35; O 134: -0.16 -3.16 -0.35; O 95: -2.82 0.18 -1.56; O 127: 1.73 -0.01 2.86; Ga 40: -1.30 2.81 1.67; Zn 54: -3.17 1.79 -0.41; Ga 36: 0.13 -2.99 -2.21; O 112: -1.14 -1.77 -3.08; Ga 41: 0.65 -1.24 3.56", "atoms": [{"line": "O 1s of atom 122", "is": "the most changed O within 4 Å", "neighbours_(and_how_many_O_each_metal_has)": "Ga at 1.82 Å (4 O), Zn at 1.98 Å (5 O), In at 2.14 Å (4 O)", "from_the_defect_Å": 2.4, "in_the_perfect_film": "Ga at 1.85 Å (4 O), Zn at 1.94 Å (5 O), In at 2.13 Å (6 O)", "moved_from_there_Å": 0.27, "initial-state_shift_in_r²SCAN_eV": -0.09, "of_which_the_change_from_the_perfect_film_eV": 0.4, "shift_with_the_hole_eV": {"r²SCAN": -0.06, "LAK": -0.04, "HSE06": -0.1}}, {"line": "In 3d of atom 12", "is": "a metal with a share of the trapped electrons", "neighbours": "O at 2.11, 2.14, 2.32 and 2.47 Å; nearest metal Ga at 2.64 Å", "from_the_defect_Å": 1.71, "in_the_perfect_film": "O at 2.11, 2.13, 2.14, 2.24, 2.28 and 2.32 Å; nearest metal Ga at 3.02 Å", "moved_from_there_Å": 0.55, "s_electrons_gained_in_r²SCAN": 0.13, "initial-state_shift_in_r²SCAN_eV": 0.24, "of_which_the_change_from_the_perfect_film_eV": 0.29, "shift_with_the_hole_eV": {"r²SCAN": -0.16, "LAK": -0.17, "HSE06": -0.23}}, {"line": "Ga 2p of atom 35", "is": "a metal with a share of the trapped electrons", "neighbours": "O at 1.87, 1.90 and 1.92 Å; nearest metal In at 2.64 Å", "from_the_defect_Å": 1.58, "in_the_perfect_film": "O at 1.81, 1.83, 1.85 and 1.86 Å; nearest metal Zn at 2.85 Å", "moved_from_there_Å": 0.29, "s_electrons_gained_in_r²SCAN": 0.09, "initial-state_shift_in_r²SCAN_eV": 0.09, "of_which_the_change_from_the_perfect_film_eV": 0.23, "shift_with_the_hole_eV": {"r²SCAN": -0.49, "LAK": -0.49, "HSE06": -0.51}}], "other_atoms_within_4_Å": {"columns": "the atom (and its neighbours), its distance from the defect in Å, its initial-state shift in r²SCAN, and the change in that from the perfect film, in eV", "rows": ["Ga 29 (4 O) 2.48 0.14 0.21", "O 139 (Ga3) 2.76 0.72 -0.03", "O 154 (InGaZn) 2.81 -0.46 -0.16", "O 125 (InGaZn2) 2.92 -0.06 -0.33", "O 105 (InGaZn, was In2GaZn) 2.95 0.25 -0.08", "Zn 51 (4 O) 2.99 -0.22 -0.14", "O 114 (InGa2) 2.99 0.07 0.00", "O 94 (Ga2Zn) 3.12 0.26 0.09", "O 134 (Ga2Zn2, was Ga2Zn) 3.19 0.16 -0.14", "O 95 (In2Zn2) 3.23 -0.29 0.17", "O 127 (In2Ga) 3.34 -0.06 -0.11", "Ga 40 (4 O) 3.52 -0.33 -0.03", "Zn 54 (4 O) 3.67 -0.24 0.03", "Ga 36 (5 O) 3.72 0.35 -0.08", "O 112 (InGa2Zn) 3.73 0.24 -0.15", "Ga 41 (4 O) 3.82 0.21 -0.05"]}, "initial-state_shifts_in_r²SCAN_of_the_cell's_95_O": {"mean_change_from_the_perfect_film_of_the_11_within_4_Å_eV": -0.03, "greatest_eV": {"here": 1.14, "at_the_same_sites_in_the_perfect_film": 1.17}, "number_over_+0.8_eV": {"here": 1, "at_the_same_sites_in_the_perfect_film": 2}}, "mean_seconds_for_one_hole_on_16_vCPUs,_with_the_last_two_starting_from_r²SCAN's_orbitals": {"the start in PBEsol": 260, "r²SCAN": 414, "LAK": 538, "HSE06": 2794}, "run_times": ["r²SCAN ground state, with core levels and field gradients, in VASP, 2 runs (167 to 168 atoms): 1,008 to 1,059 s each on 16 vCPUs (AMD EPYC).", "single points with a core hole in r²SCAN, then LAK, then HSE06, in VASP, 3 runs (167 atoms): 3,346 to 4,857 s each on 16 vCPUs (AMD EPYC, Intel Xeon).", "LAK ground state, with core levels and field gradients, in VASP (167 atoms): 796 s on 16 vCPUs (AMD EPYC).", "HSE06 ground state, with core levels and field gradients, in VASP (167 atoms): 2,239 s on 16 vCPUs (Intel Xeon)."]}